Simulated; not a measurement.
{"formula": "RbK3F4", "space_group": "Cmmm", "property": "Bader charges", "method": {"name": "r²SCAN, with Bader's analysis of the density", "program": "our DFT code", "known_error": "In our tests on over 100 crystals, our DFT code's and VASP's mean charges of an element differed by 0.01 e in the median, and by about 0.3 e at most, in perchlorates, where our DFT code's match a calculation with all the electrons."}, "notes": ["A Bader charge is not an oxidation state: in a salt it's usually smaller, and in an alloy it also counts how the atoms share the space.", "Our own script averages the atoms' charges, and gives any maximum of the density on a bond between two like atoms of a non-metal or metalloid to those atoms.", "The remaining notes are on the crystal's structure and ground state.", "The gap of a halide in r²SCAN is typically 25 to 35% too narrow, by our tests."], "values": {"mean_charges_e": {"Rb": 0.88, "K": 0.87, "F": -0.87}, "mean_basin_volumes_Å3": {"Rb": 25.2, "K": 19.9, "F": 18.2}}, "structure": {"cell": {"a": 7.645, "b": 10.805, "c": 3.817}, "sites": [["Rb", "2a", 0, 0, 0], ["K", "2b", 0.5, 0, 0], ["K", "4f", 0.25, 0.25, 0.5], ["F", "4h", 0.2601, 0, 0.5], ["F", "4i", 0, 0.2548, 0]], "relaxed_in": "r²SCAN", "starting_structure": "a calculated one from the Alexandria database"}, "ground_state": {"method": "r²SCAN", "program": "our DFT code", "energy_above_hull_meV_per_atom": 7, "magnetic_order": "none"}, "run_times": {"this_property": ["Our DFT code, r²SCAN single point with Bader charges (8 atoms, 240 k-points): 13 s on 4 vCPUs (Intel Xeon)."]}}